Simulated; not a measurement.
{"material": "amorphous Al₆₃Hf₂₅Si₁₂ oxynitride with 40% N", "family": "amorphous high-κ oxides", "design": {"base": "Al", "second": "Si", "second_percent": 12, "third": "Hf", "third_percent": 25, "fourth": null, "fourth_percent": 0, "nitrogen": 40}, "nominal_atomic_percent": {"Al": 26.2, "Hf": 10.4, "N": 23.36, "O": 35.04, "Si": 4.99}, "method": "The learned potential PET-MAD-S 1.6 cooled 6 melts of about 101 atoms (starting temperature 3900 to 4400 K) at 85 to 98 K/ps, with its pressure corrected to DFT's, to 45% of their starting temperature, and then to 300 K in a few ps. r²SCAN+rVV10 then relaxed each glass's atoms and volume at 0 K. Springs kept the hot anions from pairing. So fast a quench leaves more disorder than a real glass has, and the composition may really crystallise or unmix. VASP then calculated the cells in r²SCAN+rVV10 at one k-point, without spin. A cell counts as relaxed if no force is over 0.15 eV/Å. A learned potential proposes how the ions follow a strain or a field, and directions in which it slides are pinned. That can leave one cell's modulus a fifth too high. The moduli are Voigt's averages, an upper bound. Neighbours are counted within 1.32 times the cation's usual distance to its three nearest anions, and their means are over the cations. The mean bond length averages each kind of bond's median. The formation energy is from the elements' crystals and molecules, whose runs had their own cutoff and k-meshes, with no correction. The electrons' responses are plain r²SCAN's. The spectrum is of independent electrons on a finer mesh, with the empty bands raised by HSE06's shift. Tauc's line is fitted where α is 30,000 to 200,000 per cm, and no gap is given where it ends well below the cells' lowest transitions. The index is at 633 nm, from ε∞ in a finite field, with that spectrum's dispersion.", "check_against_measurements": {"summary": "Against measurements on dense films and bulk glasses of oxides and oxynitrides, this method's mean error, and its root-mean-square error in a change, were: density 1% low and 5% (45 cases); Young's modulus 18% low and 21% (29 cases); index 1% high and 3% (34 cases); dielectric constant κ 3% low and 37% (76 cases); Tauc gap 13% low and 23% (31 cases, and 1 with no value). Over amorphous materials of all sorts, they were 1% high and 2% for 50 bond lengths, and 1% high and 13% for 53 coordination numbers. No formation energy or thermal conductivity was compared.", "properties": {"density": {"bar": "met", "least_change_taken_as_resolved": "12%"}, "Young's modulus": {"bar": "missed, with an error in a change of 21% (23% among films), against a bar of 11% and 64% for predicting no change", "least_change_taken_as_resolved": "26%"}, "refractive index": {"bar": "missed, with an error in a change of 4.1% among films, against a bar of 3.5% and 19% for predicting no change", "least_change_taken_as_resolved": "7%"}, "dielectric constant κ": {"bar": "missed, with an error in a change of 37% (45% among films), against a bar of 15% and 90% for predicting no change", "least_change_taken_as_resolved": "57%"}, "Tauc gap": {"bar": "missed, with an error in a change of 23%, against a bar of 9% and 39% for predicting no change", "least_change_taken_as_resolved": "26%"}, "mean bond length": {"bar": "missed, with an error in a change of 2.7% among films, against a bar of 2% and 22% for predicting no change", "least_change_taken_as_resolved": "4%"}, "mean coordination number": {"bar": "missed, with an error in a change of 13% (15% among films), against a bar of 10% and 69% for predicting no change", "least_change_taken_as_resolved": "17%"}}}, "density_g_per_cm3": {"mean": 5.13, "standard_error": 0.074, "cells": 6}, "youngs_modulus_gpa": {"mean": 169.65, "standard_error": 6.178, "cells": 6}, "refractive_index": {"mean": 1.99, "standard_error": 0.011, "cells": 4}, "static_dielectric_constant": {"mean": 12.151, "standard_error": 0.575, "cells": 4}, "tauc_gap_ev": {"mean": 4.259, "standard_error": 0.071, "cells": 4}, "mean_coordination": {"mean": 4.659, "standard_error": 0.039, "cells": 6}, "mean_bond_length_angstrom": {"mean": 1.916, "standard_error": 0.003, "cells": 6}, "formation_energy_ev_per_atom": {"mean": -2.49, "standard_error": 0.005, "cells": 6}, "reuss_lower_bound_on_youngs_modulus_gpa": 157.494, "neighbours": {"Al": {"N": {"number": 1.843, "median_distance_angstrom": 1.876}, "O": {"number": 2.497, "median_distance_angstrom": 1.816}}, "Hf": {"N": {"number": 2.54, "median_distance_angstrom": 2.134}, "O": {"number": 3.206, "median_distance_angstrom": 2.125}}, "N": {"Al": {"number": 2.078, "median_distance_angstrom": 1.876}, "Hf": {"number": 1.135, "median_distance_angstrom": 2.134}, "Si": {"number": 0.511, "median_distance_angstrom": 1.735}}, "O": {"Al": {"number": 1.864, "median_distance_angstrom": 1.816}, "Hf": {"number": 0.948, "median_distance_angstrom": 2.125}, "Si": {"number": 0.235, "median_distance_angstrom": 1.665}}, "Si": {"N": {"number": 2.4, "median_distance_angstrom": 1.735}, "O": {"number": 1.667, "median_distance_angstrom": 1.665}}}, "spectrum": {"note": "Near and below the gap it includes the defect states that so fast a quench leaves.", "photon_energy_ev": [3.3, 3.8, 4.3, 4.8, 5.3, 5.8, 6.3, 6.8, 7.3], "epsilon_2": [0.0, 0.0, 0.02, 0.182, 0.758, 1.334, 2.066, 2.759, 3.266]}, "notes_on_the_results": {"remarks": ["HSE06's highest filled and lowest empty levels at Γ, which may be a defect's, lie 4.10, 4.41, 4.17, 4.11 eV apart in the cells. It puts the six levels on each side of the gap 0.92 eV further apart, on average, than r²SCAN does.", "Tauc's line is fitted to the cells' mean r²SCAN spectrum of independent electrons, raised by that much, where α is 30,000 to 200,000 cm⁻¹. α first reaches 10,000 cm⁻¹ at 4.60 eV and 100,000 cm⁻¹ at 5.40 eV.", "The cells' own indices are 1.983, 1.971, 2.022, 1.986, and those cells' mean density is 5.156 g/cm³."]}, "run_times": ["melt and quench on the learned potential PET-MAD-S 1.6 (with VASP's single points, to correct its pressure), 6 runs (101 atoms): 6,458 to 7,027 s each on 4 vCPUs (AMD EPYC).", "r²SCAN+rVV10 relaxation in VASP, 6 runs (101 atoms): 286 to 492 s each on 16 vCPUs (AMD EPYC, Intel Xeon).", "r²SCAN response to a field in VASP, 4 runs (101 atoms): 486 to 1,823 s each on 16 vCPUs (AMD EPYC, Intel Xeon).", "r²SCAN+rVV10 force constants in VASP, 4 runs (101 atoms): 552 to 612 s each on 16 vCPUs (AMD EPYC, Intel Xeon).", "r²SCAN+rVV10 elastic constants in VASP, 6 runs (101 atoms): 868 to 1,359 s each on 16 vCPUs (AMD EPYC).", "HSE06 levels in VASP, 4 runs (101 atoms): 115 to 201 s each on 16 vCPUs (AMD EPYC, Intel Xeon).", "r²SCAN optical spectrum in VASP, 4 runs (101 atoms): 454 to 822 s each on 16 vCPUs (AMD EPYC, Intel Xeon)."]}